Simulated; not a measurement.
{"formula": "NH4Gd(C2O4)2·H2O", "space_group": "P2/c", "property": "shifts of the vibrations at Γ with pressure", "method": {"name": "harmonic modes at Γ, from force constants by displacements in r²SCAN+rVV10, in cells with 2% less and more volume, with the shape and atoms relaxed, in the same magnetic order", "program": "The DFT code, with our own scripts for the modes and their slopes", "known_error": "We haven't tested a magnet's slopes against measurement, but in 14 insulators without moments, half of 62 measured slopes, all under 10 cm⁻¹ per GPa, were met within 0.4."}, "notes": ["A Grüneisen parameter is −d ln ν/d ln V, and a slope is that times the frequency over the bulk modulus, both at zero pressure and 0 K.", "In our tests, two codes' Grüneisen parameters differed by up to 0.15 for lines above 170 cm⁻¹, and mostly by up to 0.4 for those from 90 to 150, and none under 90 was compared. For a line near 90 cm⁻¹ that pressure softens fast, they were −5.9 and −4.4.", "Polar modes are taken at their transverse frequencies.", "The cell's angles change too, so the axes' changes needn't add up to the volume's.", "The remaining notes are on the crystal's structure and ground state.", "The gap in r²SCAN+rVV10 is typically 20 to 30% too narrow, by our tests.", "r²SCAN+rVV10 can choose the wrong magnetic order, or give one to a crystal that really has none."], "caution": "The crystal's structure or ground state is in some doubt; see the notes after the results.", "structure": {"cell": {"a": 8.024, "b": 6.019, "c": 12.01, "beta": 131.31}, "sites": [["N", "2e", 0, 0.01, 0.25], ["H", "4g", 0.047, 0.0867, 0.7037], ["H", "4g", 0.1324, 0.1077, 0.3328], ["H", "4g", 0.3891, 0.1114, 0.1669], ["Gd", "2f", 0.5, 0.6269, 0.25], ["C", "4g", 0.0332, 0.3878, 0.9868], ["C", "4g", 0.4164, 0.4056, 0.4507], ["O", "2f", 0.5, 1.0152, 0.25], ["O", "4g", 0.1195, 0.2549, 0.6046], ["O", "4g", 0.2356, 0.3558, 0.0584], ["O", "4g", 0.3233, 0.4084, 0.3167], ["O", "4g", 0.3848, 0.2631, 0.5117]], "relaxed_in": "r²SCAN+rVV10", "starting_structure": "a calculated one from the Materials Project"}, "values": {"highest_mode_slope_cm-1_per_GPa": -36.1, "highest_mode_gruneisen_parameter": -0.3, "least_gruneisen_parameter_of_modes_from_50_cm-1": null, "modes": [{"frequency_cm-1": 57, "symmetry": "Bg", "allowed_in": "Raman", "gruneisen_parameter": null, "slope_cm-1_per_GPa": null, "kinetic_energy_and_motion": "O 80%; turns C₂O₄ groups"}, {"frequency_cm-1": 64, "symmetry": "Bu", "allowed_in": "infrared", "gruneisen_parameter": null, "slope_cm-1_per_GPa": null, "kinetic_energy_and_motion": "O 78%"}, {"frequency_cm-1": 65, "symmetry": "Au", "allowed_in": "infrared", "gruneisen_parameter": -2.2, "slope_cm-1_per_GPa": -5.0, "kinetic_energy_and_motion": "O 69%, C 26%; shifts C₂O₄ groups"}, {"frequency_cm-1": 76, "symmetry": "Ag", "allowed_in": "Raman", "gruneisen_parameter": 2.4, "slope_cm-1_per_GPa": 6.3, "kinetic_energy_and_motion": "Gd 68%, O 31%"}, {"frequency_cm-1": 104, "symmetry": "Bu", "allowed_in": "infrared", "gruneisen_parameter": 1.0, "slope_cm-1_per_GPa": 3.7, "kinetic_energy_and_motion": "O 65%, N 15%"}, {"frequency_cm-1": 106, "symmetry": "Bg", "allowed_in": "Raman", "gruneisen_parameter": 1.1, "slope_cm-1_per_GPa": 3.8, "kinetic_energy_and_motion": "O 50%, N 23%, Gd 18%"}, {"frequency_cm-1": 108, "symmetry": "Bu", "allowed_in": "infrared", "gruneisen_parameter": 3.5, "slope_cm-1_per_GPa": 12.9, "kinetic_energy_and_motion": "N 48%, O 26%, H 16%; shifts NH₄ groups"}, {"frequency_cm-1": 113, "symmetry": "Bg", "allowed_in": "Raman", "gruneisen_parameter": null, "slope_cm-1_per_GPa": null, "kinetic_energy_and_motion": "O 46%, Gd 36%"}, {"frequency_cm-1": 120, "symmetry": "Ag", "allowed_in": "Raman", "gruneisen_parameter": 0.5, "slope_cm-1_per_GPa": 1.9, "kinetic_energy_and_motion": "O 82%; turns C₂O₄ groups"}, {"frequency_cm-1": 123, "symmetry": "Bg", "allowed_in": "Raman", "gruneisen_parameter": 1.3, "slope_cm-1_per_GPa": 5.6, "kinetic_energy_and_motion": "N 37%, O 33%, Gd 16%"}, {"frequency_cm-1": 130, "symmetry": "Bg", "allowed_in": "Raman", "gruneisen_parameter": 1.5, "slope_cm-1_per_GPa": 6.5, "kinetic_energy_and_motion": "O 41%, Gd 26%, N 23%"}, {"frequency_cm-1": 133, "symmetry": "Bu", "allowed_in": "infrared", "gruneisen_parameter": 1.4, "slope_cm-1_per_GPa": 6.2, "kinetic_energy_and_motion": "O 64%, C 19%; shifts C₂O₄ groups"}, {"frequency_cm-1": 135, "symmetry": "Au", "allowed_in": "infrared", "gruneisen_parameter": null, "slope_cm-1_per_GPa": null, "kinetic_energy_and_motion": "O 82%"}, {"frequency_cm-1": 151, "symmetry": "Bu", "allowed_in": "infrared", "gruneisen_parameter": 1.0, "slope_cm-1_per_GPa": 5.1, "kinetic_energy_and_motion": "O 68%, C 18%; shifts C₂O₄ groups"}, {"frequency_cm-1": 153, "symmetry": "Bu", "allowed_in": "infrared", "gruneisen_parameter": 0.7, "slope_cm-1_per_GPa": 3.9, "kinetic_energy_and_motion": "O 32%, N 29%, Gd 21%"}, {"frequency_cm-1": 154, "symmetry": "Ag", "allowed_in": "Raman", "gruneisen_parameter": null, "slope_cm-1_per_GPa": null, "kinetic_energy_and_motion": "O 82%; turns C₂O₄ groups"}, {"frequency_cm-1": 161, "symmetry": "Au", "allowed_in": "infrared", "gruneisen_parameter": 0.9, "slope_cm-1_per_GPa": 5.0, "kinetic_energy_and_motion": "Gd 35%, N 28%, O 22%"}, {"frequency_cm-1": 168, "symmetry": "Bg", "allowed_in": "Raman", "gruneisen_parameter": 0.4, "slope_cm-1_per_GPa": 2.4, "kinetic_energy_and_motion": "Gd 43%, O 39%"}, {"frequency_cm-1": 169, "symmetry": "Bu", "allowed_in": "infrared", "gruneisen_parameter": 1.6, "slope_cm-1_per_GPa": 9.2, "kinetic_energy_and_motion": "O 40%, N 34%"}, {"frequency_cm-1": 171, "symmetry": "Au", "allowed_in": "infrared", "gruneisen_parameter": 1.15, "slope_cm-1_per_GPa": 6.8, "kinetic_energy_and_motion": "O 71%, C 23%; shifts C₂O₄ groups"}, {"frequency_cm-1": 177, "symmetry": "Ag", "allowed_in": "Raman", "gruneisen_parameter": 1.8, "slope_cm-1_per_GPa": 11.0, "kinetic_energy_and_motion": "N 72%, H 19%; shifts NH₄ groups"}, {"frequency_cm-1": 183, "symmetry": "Au", "allowed_in": "infrared", "gruneisen_parameter": 1.29, "slope_cm-1_per_GPa": 8.1, "kinetic_energy_and_motion": "O 68%, C 28%; shifts C₂O₄ groups"}, {"frequency_cm-1": 185, "symmetry": "Bg", "allowed_in": "Raman", "gruneisen_parameter": 0.88, "slope_cm-1_per_GPa": 5.6, "kinetic_energy_and_motion": "O 61%, N 18%"}, {"frequency_cm-1": 190, "symmetry": "Bu", "allowed_in": "infrared", "gruneisen_parameter": 0.75, "slope_cm-1_per_GPa": 4.9, "kinetic_energy_and_motion": "O 61%, Gd 23%"}, {"frequency_cm-1": 197, "symmetry": "Au", "allowed_in": "infrared", "gruneisen_parameter": 1.91, "slope_cm-1_per_GPa": 12.9, "kinetic_energy_and_motion": "N 38%, O 34%"}, {"frequency_cm-1": 200, "symmetry": "Ag", "allowed_in": "Raman", "gruneisen_parameter": 0.8, "slope_cm-1_per_GPa": 5.5, "kinetic_energy_and_motion": "O 94%; turns C₂O₄ groups"}, {"frequency_cm-1": 208, "symmetry": "Ag", "allowed_in": "Raman", "gruneisen_parameter": 1.42, "slope_cm-1_per_GPa": 10.1, "kinetic_energy_and_motion": "O 88%; turns C₂O₄ groups"}, {"frequency_cm-1": 210, "symmetry": "Bu", "allowed_in": "infrared", "gruneisen_parameter": null, "slope_cm-1_per_GPa": null, "kinetic_energy_and_motion": "O 81%; bends C₂O₄ groups"}, {"frequency_cm-1": 214, "symmetry": "Bg", "allowed_in": "Raman", "gruneisen_parameter": 1.4, "slope_cm-1_per_GPa": 10.3, "kinetic_energy_and_motion": "O 66%; shifts H₂O groups"}, {"frequency_cm-1": 218, "symmetry": "Au", "allowed_in": "infrared", "gruneisen_parameter": 0.9, "slope_cm-1_per_GPa": 6.7, "kinetic_energy_and_motion": "O 78%, C 22%; shifts C₂O₄ groups"}, {"frequency_cm-1": 224, "symmetry": "Bg", "allowed_in": "Raman", "gruneisen_parameter": null, "slope_cm-1_per_GPa": null, "kinetic_energy_and_motion": "O 67%, Gd 22%; turns C₂O₄ groups"}, {"frequency_cm-1": 231, "symmetry": "Au", "allowed_in": "infrared", "gruneisen_parameter": 1.08, "slope_cm-1_per_GPa": 8.5, "kinetic_energy_and_motion": "O 88%; bends C₂O₄ groups"}, {"frequency_cm-1": 239, "symmetry": "Bu", "allowed_in": "infrared", "gruneisen_parameter": 0.98, "slope_cm-1_per_GPa": 8.1, "kinetic_energy_and_motion": "O 73%"}, {"frequency_cm-1": 243, "symmetry": "Bg", "allowed_in": "Raman", "gruneisen_parameter": 1.14, "slope_cm-1_per_GPa": 9.5, "kinetic_energy_and_motion": "O 89%; turns C₂O₄ groups"}, {"frequency_cm-1": 256, "symmetry": "Bg", "allowed_in": "Raman", "gruneisen_parameter": 0.86, "slope_cm-1_per_GPa": 7.6, "kinetic_energy_and_motion": "O 86%; turns C₂O₄ groups"}, {"frequency_cm-1": 257, "symmetry": "Bu", "allowed_in": "infrared", "gruneisen_parameter": 1.26, "slope_cm-1_per_GPa": 11.1, "kinetic_energy_and_motion": "O 68%, C 21%; shifts C₂O₄ groups"}, {"frequency_cm-1": 262, "symmetry": "Bu", "allowed_in": "infrared", "gruneisen_parameter": 1.26, "slope_cm-1_per_GPa": 11.3, "kinetic_energy_and_motion": "O 73%"}, {"frequency_cm-1": 265, "symmetry": "Ag", "allowed_in": "Raman", "gruneisen_parameter": 0.93, "slope_cm-1_per_GPa": 8.4, "kinetic_energy_and_motion": "O 87%; turns C₂O₄ groups"}, {"frequency_cm-1": 271, "symmetry": "Bg", "allowed_in": "Raman", "gruneisen_parameter": 1.24, "slope_cm-1_per_GPa": 11.6, "kinetic_energy_and_motion": "O 84%; turns C₂O₄ groups"}, {"frequency_cm-1": 273, "symmetry": "Au", "allowed_in": "infrared", "gruneisen_parameter": 0.62, "slope_cm-1_per_GPa": 5.8, "kinetic_energy_and_motion": "O 73%, C 25%; shifts C₂O₄ groups"}, {"frequency_cm-1": 279, "symmetry": "Ag", "allowed_in": "Raman", "gruneisen_parameter": 0.87, "slope_cm-1_per_GPa": 8.4, "kinetic_energy_and_motion": "O 95%; turns C₂O₄ groups"}, {"frequency_cm-1": 361, "symmetry": "Bu", "allowed_in": "infrared", "gruneisen_parameter": 0.18, "slope_cm-1_per_GPa": 2.3, "kinetic_energy_and_motion": "O 91%; bends C₂O₄ groups"}, {"frequency_cm-1": 362, "symmetry": "Bu", "allowed_in": "infrared", "gruneisen_parameter": 0.15, "slope_cm-1_per_GPa": 1.9, "kinetic_energy_and_motion": "O 88%; bends C₂O₄ groups"}, {"frequency_cm-1": 371, "symmetry": "Au", "allowed_in": "infrared", "gruneisen_parameter": 0.31, "slope_cm-1_per_GPa": 4.0, "kinetic_energy_and_motion": "O 93%; bends C₂O₄ groups"}, {"frequency_cm-1": 381, "symmetry": "Au", "allowed_in": "infrared", "gruneisen_parameter": 0.58, "slope_cm-1_per_GPa": 7.6, "kinetic_energy_and_motion": "O 87%; bends C₂O₄ groups"}, {"frequency_cm-1": 395, "symmetry": "Bg", "allowed_in": "Raman", "gruneisen_parameter": -0.69, "slope_cm-1_per_GPa": -9.3, "kinetic_energy_and_motion": "H 94%; turns NH₄ groups"}, {"frequency_cm-1": 398, "symmetry": "Bu", "allowed_in": "infrared", "gruneisen_parameter": -0.52, "slope_cm-1_per_GPa": -7.1, "kinetic_energy_and_motion": "H 84%; turns NH₄ groups"}, {"frequency_cm-1": 404, "symmetry": "Ag", "allowed_in": "Raman", "gruneisen_parameter": 1.61, "slope_cm-1_per_GPa": 22.2, "kinetic_energy_and_motion": "O 83%; shifts H₂O groups"}, {"frequency_cm-1": 414, "symmetry": "Bu", "allowed_in": "infrared", "gruneisen_parameter": -0.3, "slope_cm-1_per_GPa": -4.3, "kinetic_energy_and_motion": "H 85%; turns NH₄ groups"}, {"frequency_cm-1": 421, "symmetry": "Au", "allowed_in": "infrared", "gruneisen_parameter": 1.19, "slope_cm-1_per_GPa": 17.2, "kinetic_energy_and_motion": "O 50%, H 45%"}, {"frequency_cm-1": 427, "symmetry": "Ag", "allowed_in": "Raman", "gruneisen_parameter": 0.67, "slope_cm-1_per_GPa": 9.8, "kinetic_energy_and_motion": "H 96%; turns NH₄ groups"}, {"frequency_cm-1": 427, "symmetry": "Bg", "allowed_in": "Raman", "gruneisen_parameter": -0.38, "slope_cm-1_per_GPa": -5.5, "kinetic_energy_and_motion": "H 97%; turns NH₄ groups"}, {"frequency_cm-1": 434, "symmetry": "Au", "allowed_in": "infrared", "gruneisen_parameter": 0.74, "slope_cm-1_per_GPa": 11.0, "kinetic_energy_and_motion": "H 51%, O 46%"}, {"frequency_cm-1": 482, "symmetry": "Bu", "allowed_in": "infrared", "gruneisen_parameter": null, "slope_cm-1_per_GPa": null, "kinetic_energy_and_motion": "C 58%, O 27%; bends C₂O₄ groups"}, {"frequency_cm-1": 483, "symmetry": "Bg", "allowed_in": "Raman", "gruneisen_parameter": 0.29, "slope_cm-1_per_GPa": 4.8, "kinetic_energy_and_motion": "O 88%; bends C₂O₄ groups"}, {"frequency_cm-1": 483, "symmetry": "Au", "allowed_in": "infrared", "gruneisen_parameter": null, "slope_cm-1_per_GPa": null, "kinetic_energy_and_motion": "C 60%, O 30%; bends C₂O₄ groups"}, {"frequency_cm-1": 488, "symmetry": "Bg", "allowed_in": "Raman", "gruneisen_parameter": 0.21, "slope_cm-1_per_GPa": 3.6, "kinetic_energy_and_motion": "O 88%; bends C₂O₄ groups"}, {"frequency_cm-1": 491, "symmetry": "Bu", "allowed_in": "infrared", "gruneisen_parameter": null, "slope_cm-1_per_GPa": null, "kinetic_energy_and_motion": "C 55%, O 26%, H 19%; bends C₂O₄ groups"}, {"frequency_cm-1": 492, "symmetry": "Ag", "allowed_in": "Raman", "gruneisen_parameter": 0.28, "slope_cm-1_per_GPa": 4.8, "kinetic_energy_and_motion": "O 89%; bends C₂O₄ groups"}, {"frequency_cm-1": 496, "symmetry": "Au", "allowed_in": "infrared", "gruneisen_parameter": null, "slope_cm-1_per_GPa": null, "kinetic_energy_and_motion": "C 60%, O 31%; bends C₂O₄ groups"}, {"frequency_cm-1": 508, "symmetry": "Ag", "allowed_in": "Raman", "gruneisen_parameter": 0.3, "slope_cm-1_per_GPa": 5.3, "kinetic_energy_and_motion": "O 90%; bends C₂O₄ groups"}, {"frequency_cm-1": 548, "symmetry": "Ag", "allowed_in": "Raman", "gruneisen_parameter": 1.28, "slope_cm-1_per_GPa": 24.1, "kinetic_energy_and_motion": "H 87%; turns H₂O groups"}, {"frequency_cm-1": 550, "symmetry": "Bu", "allowed_in": "infrared", "gruneisen_parameter": 0.95, "slope_cm-1_per_GPa": 18.0, "kinetic_energy_and_motion": "H 72%; turns H₂O groups"}, {"frequency_cm-1": 558, "symmetry": "Au", "allowed_in": "infrared", "gruneisen_parameter": 1.3, "slope_cm-1_per_GPa": 25.0, "kinetic_energy_and_motion": "H 82%; turns H₂O groups"}, {"frequency_cm-1": 559, "symmetry": "Bg", "allowed_in": "Raman", "gruneisen_parameter": 0.87, "slope_cm-1_per_GPa": 16.7, "kinetic_energy_and_motion": "H 87%; turns H₂O groups"}, {"frequency_cm-1": 587, "symmetry": "Bg", "allowed_in": "Raman", "gruneisen_parameter": 0.18, "slope_cm-1_per_GPa": 3.6, "kinetic_energy_and_motion": "O 81%, C 17%; bends C₂O₄ groups"}, {"frequency_cm-1": 590, "symmetry": "Ag", "allowed_in": "Raman", "gruneisen_parameter": 0.19, "slope_cm-1_per_GPa": 3.9, "kinetic_energy_and_motion": "O 80%, C 17%; bends C₂O₄ groups"}, {"frequency_cm-1": 595, "symmetry": "Bg", "allowed_in": "Raman", "gruneisen_parameter": 0.15, "slope_cm-1_per_GPa": 3.2, "kinetic_energy_and_motion": "O 80%, C 18%; bends C₂O₄ groups"}, {"frequency_cm-1": 598, "symmetry": "Ag", "allowed_in": "Raman", "gruneisen_parameter": 0.26, "slope_cm-1_per_GPa": 5.4, "kinetic_energy_and_motion": "O 74%, C 17%; bends C₂O₄ groups"}, {"frequency_cm-1": 686, "symmetry": "Bg", "allowed_in": "Raman", "gruneisen_parameter": 0.72, "slope_cm-1_per_GPa": 17.0, "kinetic_energy_and_motion": "H 94%; turns H₂O groups"}, {"frequency_cm-1": 688, "symmetry": "Bu", "allowed_in": "infrared", "gruneisen_parameter": 0.76, "slope_cm-1_per_GPa": 17.9, "kinetic_energy_and_motion": "H 95%; turns H₂O groups"}, {"frequency_cm-1": 795, "symmetry": "Bu", "allowed_in": "infrared", "gruneisen_parameter": 0.01, "slope_cm-1_per_GPa": 0.3, "kinetic_energy_and_motion": "O 73%, C 27%; bends C₂O₄ groups"}, {"frequency_cm-1": 799, "symmetry": "Au", "allowed_in": "infrared", "gruneisen_parameter": 0.03, "slope_cm-1_per_GPa": 0.7, "kinetic_energy_and_motion": "O 73%, C 26%; bends C₂O₄ groups"}, {"frequency_cm-1": 802, "symmetry": "Bu", "allowed_in": "infrared", "gruneisen_parameter": 0.09, "slope_cm-1_per_GPa": 2.5, "kinetic_energy_and_motion": "O 72%, C 27%; bends C₂O₄ groups"}, {"frequency_cm-1": 807, "symmetry": "Au", "allowed_in": "infrared", "gruneisen_parameter": 0.08, "slope_cm-1_per_GPa": 2.2, "kinetic_energy_and_motion": "O 73%, C 26%; bends C₂O₄ groups"}, {"frequency_cm-1": 856, "symmetry": "Ag", "allowed_in": "Raman", "gruneisen_parameter": 0.03, "slope_cm-1_per_GPa": 0.8, "kinetic_energy_and_motion": "C 88%; bends C₂O₄ groups"}, {"frequency_cm-1": 857, "symmetry": "Bg", "allowed_in": "Raman", "gruneisen_parameter": 0.03, "slope_cm-1_per_GPa": 0.8, "kinetic_energy_and_motion": "C 88%; bends C₂O₄ groups"}, {"frequency_cm-1": 859, "symmetry": "Bg", "allowed_in": "Raman", "gruneisen_parameter": 0.02, "slope_cm-1_per_GPa": 0.5, "kinetic_energy_and_motion": "C 88%; bends C₂O₄ groups"}, {"frequency_cm-1": 860, "symmetry": "Ag", "allowed_in": "Raman", "gruneisen_parameter": 0.01, "slope_cm-1_per_GPa": 0.3, "kinetic_energy_and_motion": "C 88%; bends C₂O₄ groups"}, {"frequency_cm-1": 911, "symmetry": "Ag", "allowed_in": "Raman", "gruneisen_parameter": 0.11, "slope_cm-1_per_GPa": 3.5, "kinetic_energy_and_motion": "O 72%, C 27%; stretches C–C"}, {"frequency_cm-1": 912, "symmetry": "Bg", "allowed_in": "Raman", "gruneisen_parameter": 0.1, "slope_cm-1_per_GPa": 3.1, "kinetic_energy_and_motion": "O 72%, C 27%; stretches C–C"}, {"frequency_cm-1": 913, "symmetry": "Bg", "allowed_in": "Raman", "gruneisen_parameter": 0.09, "slope_cm-1_per_GPa": 2.7, "kinetic_energy_and_motion": "O 72%, C 27%; stretches C–C"}, {"frequency_cm-1": 917, "symmetry": "Ag", "allowed_in": "Raman", "gruneisen_parameter": 0.07, "slope_cm-1_per_GPa": 2.1, "kinetic_energy_and_motion": "O 73%, C 27%; stretches C–C"}, {"frequency_cm-1": 1350, "symmetry": "Bu", "allowed_in": "infrared", "gruneisen_parameter": 0.1, "slope_cm-1_per_GPa": 4.5, "kinetic_energy_and_motion": "O 56%, C 43%; stretches C–O symmetrically"}, {"frequency_cm-1": 1351, "symmetry": "Au", "allowed_in": "infrared", "gruneisen_parameter": 0.09, "slope_cm-1_per_GPa": 4.4, "kinetic_energy_and_motion": "O 56%, C 44%; stretches C–O symmetrically"}, {"frequency_cm-1": 1351, "symmetry": "Bu", "allowed_in": "infrared", "gruneisen_parameter": 0.06, "slope_cm-1_per_GPa": 2.9, "kinetic_energy_and_motion": "O 56%, C 44%; stretches C–O symmetrically"}, {"frequency_cm-1": 1355, "symmetry": "Au", "allowed_in": "infrared", "gruneisen_parameter": 0.07, "slope_cm-1_per_GPa": 3.2, "kinetic_energy_and_motion": "O 55%, C 45%; stretches C–O symmetrically"}, {"frequency_cm-1": 1461, "symmetry": "Bg", "allowed_in": "Raman", "gruneisen_parameter": 0.14, "slope_cm-1_per_GPa": 6.9, "kinetic_energy_and_motion": "C 59%, O 37%; stretches C–O symmetrically"}, {"frequency_cm-1": 1462, "symmetry": "Ag", "allowed_in": "Raman", "gruneisen_parameter": 0.1, "slope_cm-1_per_GPa": 5.2, "kinetic_energy_and_motion": "C 55%, O 34%; stretches C–O symmetrically"}, {"frequency_cm-1": 1470, "symmetry": "Au", "allowed_in": "infrared", "gruneisen_parameter": -0.17, "slope_cm-1_per_GPa": -8.8, "kinetic_energy_and_motion": "H 88%; bends NH₄ groups"}, {"frequency_cm-1": 1470, "symmetry": "Bg", "allowed_in": "Raman", "gruneisen_parameter": 0.08, "slope_cm-1_per_GPa": 3.9, "kinetic_energy_and_motion": "C 58%, O 34%; stretches C–O symmetrically"}, {"frequency_cm-1": 1471, "symmetry": "Ag", "allowed_in": "Raman", "gruneisen_parameter": -0.13, "slope_cm-1_per_GPa": -6.8, "kinetic_energy_and_motion": "H 76%; bends NH₄ groups"}, {"frequency_cm-1": 1472, "symmetry": "Ag", "allowed_in": "Raman", "gruneisen_parameter": 0.09, "slope_cm-1_per_GPa": 4.8, "kinetic_energy_and_motion": "C 64%, O 36%; stretches C–O symmetrically"}, {"frequency_cm-1": 1484, "symmetry": "Bu", "allowed_in": "infrared", "gruneisen_parameter": 0.08, "slope_cm-1_per_GPa": 4.0, "kinetic_energy_and_motion": "H 84%; bends NH₄ groups"}, {"frequency_cm-1": 1485, "symmetry": "Bg", "allowed_in": "Raman", "gruneisen_parameter": 0.09, "slope_cm-1_per_GPa": 4.6, "kinetic_energy_and_motion": "H 80%; bends NH₄ groups"}, {"frequency_cm-1": 1492, "symmetry": "Bu", "allowed_in": "infrared", "gruneisen_parameter": -0.03, "slope_cm-1_per_GPa": -1.3, "kinetic_energy_and_motion": "H 87%; bends NH₄ groups"}, {"frequency_cm-1": 1495, "symmetry": "Bg", "allowed_in": "Raman", "gruneisen_parameter": -0.01, "slope_cm-1_per_GPa": -0.6, "kinetic_energy_and_motion": "H 82%; bends NH₄ groups"}, {"frequency_cm-1": 1598, "symmetry": "Au", "allowed_in": "infrared", "gruneisen_parameter": 0.07, "slope_cm-1_per_GPa": 4.0, "kinetic_energy_and_motion": "C 69%, O 30%; stretches C–O antisymmetrically"}, {"frequency_cm-1": 1616, "symmetry": "Ag", "allowed_in": "Raman", "gruneisen_parameter": 0.03, "slope_cm-1_per_GPa": 1.7, "kinetic_energy_and_motion": "C 54%, H 27%, O 19%; stretches C–O antisymmetrically"}, {"frequency_cm-1": 1627, "symmetry": "Bu", "allowed_in": "infrared", "gruneisen_parameter": 0.05, "slope_cm-1_per_GPa": 2.8, "kinetic_energy_and_motion": "C 70%, O 30%; stretches C–O antisymmetrically"}, {"frequency_cm-1": 1636, "symmetry": "Bg", "allowed_in": "Raman", "gruneisen_parameter": 0.09, "slope_cm-1_per_GPa": 5.1, "kinetic_energy_and_motion": "C 75%, O 24%; stretches C–O antisymmetrically"}, {"frequency_cm-1": 1638, "symmetry": "Ag", "allowed_in": "Raman", "gruneisen_parameter": 0.1, "slope_cm-1_per_GPa": 5.4, "kinetic_energy_and_motion": "C 71%, O 23%; stretches C–O antisymmetrically"}, {"frequency_cm-1": 1641, "symmetry": "Bu", "allowed_in": "infrared", "gruneisen_parameter": 0.03, "slope_cm-1_per_GPa": 1.8, "kinetic_energy_and_motion": "C 67%, O 30%; stretches C–O antisymmetrically"}, {"frequency_cm-1": 1653, "symmetry": "Bg", "allowed_in": "Raman", "gruneisen_parameter": 0.08, "slope_cm-1_per_GPa": 4.4, "kinetic_energy_and_motion": "C 73%, O 24%; stretches C–O antisymmetrically"}, {"frequency_cm-1": 1665, "symmetry": "Au", "allowed_in": "infrared", "gruneisen_parameter": -0.03, "slope_cm-1_per_GPa": -1.8, "kinetic_energy_and_motion": "H 84%; bends H₂O groups"}, {"frequency_cm-1": 1687, "symmetry": "Ag", "allowed_in": "Raman", "gruneisen_parameter": 0.0, "slope_cm-1_per_GPa": 0.0, "kinetic_energy_and_motion": "H 72%, C 17%; bends H₂O groups"}, {"frequency_cm-1": 1708, "symmetry": "Au", "allowed_in": "infrared", "gruneisen_parameter": 0.01, "slope_cm-1_per_GPa": 0.8, "kinetic_energy_and_motion": "H 55%, C 30%"}, {"frequency_cm-1": 1741, "symmetry": "Au", "allowed_in": "infrared", "gruneisen_parameter": -0.06, "slope_cm-1_per_GPa": -3.4, "kinetic_energy_and_motion": "H 93%; bends NH₄ groups"}, {"frequency_cm-1": 1743, "symmetry": "Ag", "allowed_in": "Raman", "gruneisen_parameter": -0.03, "slope_cm-1_per_GPa": -1.9, "kinetic_energy_and_motion": "H 91%; bends NH₄ groups"}, {"frequency_cm-1": 1749, "symmetry": "Ag", "allowed_in": "Raman", "gruneisen_parameter": 0.04, "slope_cm-1_per_GPa": 2.1, "kinetic_energy_and_motion": "H 99%; bends NH₄ groups"}, {"frequency_cm-1": 1769, "symmetry": "Au", "allowed_in": "infrared", "gruneisen_parameter": 0.03, "slope_cm-1_per_GPa": 2.1, "kinetic_energy_and_motion": "H 59%, C 28%; bends NH₄ groups"}, {"frequency_cm-1": 3197, "symmetry": "Ag", "allowed_in": "Raman", "gruneisen_parameter": 0.01, "slope_cm-1_per_GPa": 0.7, "kinetic_energy_and_motion": "H 100%; stretches N–H symmetrically"}, {"frequency_cm-1": 3198, "symmetry": "Au", "allowed_in": "infrared", "gruneisen_parameter": 0.01, "slope_cm-1_per_GPa": 1.1, "kinetic_energy_and_motion": "H 100%; stretches N–H symmetrically"}, {"frequency_cm-1": 3231, "symmetry": "Au", "allowed_in": "infrared", "gruneisen_parameter": -0.04, "slope_cm-1_per_GPa": -4.3, "kinetic_energy_and_motion": "H 91%; stretches N–H antisymmetrically"}, {"frequency_cm-1": 3235, "symmetry": "Ag", "allowed_in": "Raman", "gruneisen_parameter": -0.04, "slope_cm-1_per_GPa": -4.2, "kinetic_energy_and_motion": "H 91%; stretches N–H antisymmetrically"}, {"frequency_cm-1": 3235, "symmetry": "Bu", "allowed_in": "infrared", "gruneisen_parameter": -0.12, "slope_cm-1_per_GPa": -12.9, "kinetic_energy_and_motion": "H 91%; stretches N–H antisymmetrically"}, {"frequency_cm-1": 3243, "symmetry": "Bg", "allowed_in": "Raman", "gruneisen_parameter": -0.1, "slope_cm-1_per_GPa": -11.0, "kinetic_energy_and_motion": "H 91%; stretches N–H antisymmetrically"}, {"frequency_cm-1": 3247, "symmetry": "Bu", "allowed_in": "infrared", "gruneisen_parameter": 0.06, "slope_cm-1_per_GPa": 6.9, "kinetic_energy_and_motion": "H 91%; stretches N–H antisymmetrically"}, {"frequency_cm-1": 3256, "symmetry": "Bg", "allowed_in": "Raman", "gruneisen_parameter": 0.05, "slope_cm-1_per_GPa": 6.0, "kinetic_energy_and_motion": "H 91%; stretches N–H antisymmetrically"}, {"frequency_cm-1": 3507, "symmetry": "Ag", "allowed_in": "Raman", "gruneisen_parameter": -0.26, "slope_cm-1_per_GPa": -31.1, "kinetic_energy_and_motion": "H 96%; stretches O–H symmetrically"}, {"frequency_cm-1": 3508, "symmetry": "Au", "allowed_in": "infrared", "gruneisen_parameter": -0.26, "slope_cm-1_per_GPa": -30.9, "kinetic_energy_and_motion": "H 96%; stretches O–H symmetrically"}, {"frequency_cm-1": 3546, "symmetry": "Bu", "allowed_in": "infrared", "gruneisen_parameter": -0.31, "slope_cm-1_per_GPa": -37.9, "kinetic_energy_and_motion": "H 92%; stretches O–H antisymmetrically"}, {"frequency_cm-1": 3558, "symmetry": "Bg", "allowed_in": "Raman", "gruneisen_parameter": -0.3, "slope_cm-1_per_GPa": -36.1, "kinetic_energy_and_motion": "H 92%; stretches O–H antisymmetrically"}], "bulk_modulus_GPa": 29, "percent_change_of_axes_for_1_percent_of_volume": {"a": 0.29, "b": 0.31, "c": 0.42}}, "ground_state": {"method": "r²SCAN+rVV10", "program": "dft", "energy_above_hull_meV_per_atom": 41, "magnetic_order": "ferromagnetic", "kind_of_order_is_decided_in_this_method": false}, "notes_on_the_results": {"notes": ["The lines at 57, 64, 113, 135, 154, 210, 224, 482, 483, 491 and 496 cm⁻¹ move too unevenly on the two sides to have a single slope. Squeezing and stretching give Grüneisen parameters of −0.79 and −4.69 at 57 cm⁻¹; −0.37 and −4.31 at 64 cm⁻¹; 2.18 and 0.81 at 113 cm⁻¹; 1.58 and −0.31 at 135 cm⁻¹; 2.22 and 0.35 at 154 cm⁻¹; 1.20 and 0.42 at 210 cm⁻¹; 1.30 and 0.60 at 224 cm⁻¹; 0.30 and −0.24 at 482 cm⁻¹; 0.60 and −0.01 at 483 cm⁻¹; 0.51 and 0.03 at 491 cm⁻¹; 0.63 and 0.08 at 496 cm⁻¹. Any other figure for such a line is the mean of the two sides', and counts as no value.", "A separate calculation of its harmonic spectrum, by frozen waves, found no imaginary mode at its own wavevectors.", "The remaining notes are on the crystal's structure and ground state.", "The magnetic order is undecided, since the lowest states are too close to rank with confidence."]}, "run_times": {"this_property": ["r²SCAN+rVV10 relaxation in a fixed cell, 9 runs (42 atoms, 90 k-points, spin-polarised): from 29 s (1 step) to 97 s (7 steps) on 16 vCPUs (AMD EPYC), summing to 9.3 min.", "r²SCAN+rVV10 finite-difference Γ-point phonons with their ground state, 3 runs (42 atoms, 24 k-points, spin-polarised): 22 to 23 min each on 16 vCPUs (Intel Xeon), summing to 68 min.", "Together these used 21 vCPU-hours."]}}